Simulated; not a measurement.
{"formula": "PtAuInTe3", "space_group": "Cmcm", "property": "Mössbauer parameters", "of": {"nucleus": "197Au"}, "method": {"name": "r²SCAN+rVV10", "program": "dft", "known_error": "Those of linear gold(I) were 11 to 38% too small, and those of square-planar gold(III) up to 1.9 mm/s off, most of all where the measured one is near zero."}, "notes": ["Spin–orbit coupling is left out, which can move the gradients at and beside Pt, Au, In and Te. In our tests it moved some heavy elements' by next to nothing, and Bi's in Bi₂Se₃ by over half.", "The line was fitted to shifts from −1.47 to +2.45 mm/s, so one outside that range may be further off."], "structure": {"cell": {"a": 4.057, "b": 12.733, "c": 11.588}, "sites": [["Pt", "4a", 0, 0, 0], ["Au", "4c", 0, 0.3419, 0.25], ["In", "4c", 0, 0.6912, 0.25], ["Te", "4c", 0, 0.0142, 0.25], ["Te", "8f", 0, 0.3642, 0.0146]], "relaxed_in": "r²SCAN+rVV10", "starting_structure": "a calculated one from the Open Quantum Materials Database"}, "values": {"sites": {"Au": {"isomer_shift_mm_per_s": null, "quadrupole_splitting_mm_per_s": -1.58, "Vzz_1e21_V_per_m2": -14.8, "asymmetry": 0.12, "Vzz_axis": "along c (towards a neighbouring Te)"}}}, "ground_state": {"method": "r²SCAN+rVV10", "program": "dft", "energy_above_hull_meV_per_atom": 76, "magnetic_order": "none"}, "notes_on_the_results": {"notes": ["The parameters are for atoms at rest. Velocities are for the γ ray of 77.3 keV. The splitting has the sign of eQVzz, for the ground level's tabulated quadrupole moment Q of +547 mb (Stone, IAEA, INDC(NDS)-0833, 2021).", "At Au the isomer shift comes out as +2.51 mm/s.", "By Löwdin's projections in the DFT code, Au's d orbitals hold 9.63 electrons, and dxy + dx²−y² − (dxz + dyz)/2 − dz² is +0.05, with z along the axis of Vzz. These counts move charge from anions to cations, so they compare only between sites with like neighbours, and to about 0.03 electron. A positive imbalance makes Vzz more positive, but uneven p orbitals, which aren't counted, often outweigh it.", "The isomer shift is against a source in Pt, from the density at the nucleus by a straight line that is fitted to the measured shifts of 12 sites. It misses those by nearly a fifth of their range, so the shift isn't given as a value."]}, "run_times": {"this_property": ["r²SCAN+rVV10 single point with electric field gradients (12 atoms, 648 k-points): 3.1 min on 4 vCPUs (Intel Xeon).", "r²SCAN+rVV10 single point with electric field gradients on a coarser k-mesh as a check (12 atoms, 288 k-points): 42 s on 4 vCPUs (Intel Xeon).", "r²SCAN+rVV10 single point (12 atoms, 288 k-points): 27 s on 16 vCPUs (Intel Xeon).", "Together these used 22 vCPU-minutes."]}}